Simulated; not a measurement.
{"formula": "CsGaBr3", "space_group": "P2_1/c", "property": "relaxed structure and formation energy", "method": {"name": "r²SCAN+rVV10", "program": "dft"}, "notes": ["The hull is built from a list of measured and predicted phases of these elements, in the same method. Most of those were relaxed by a learned potential and then loosely by DFT, which in a few left the potential's cell as it was.", "A label such as Br1 counts that element's sites, in the structure's order.", "The formation energy is relative to bcc Cs, α-Ga and solid Br₂.", "The gap of a halide in r²SCAN+rVV10 is typically 25 to 35% too narrow, by our tests."], "structure": {"cell": {"a": 7.57, "b": 8.311, "c": 13.777, "beta": 121.57}, "sites": [["Cs", "4e", 0.2141, 0.0943, 0.2556], ["Ga", "4e", 0.0917, 0.6159, 0.0526], ["Br", "4e", 0.1439, 0.177, 0.9653], ["Br", "4e", 0.3034, 0.726, 0.9883], ["Br", "4e", 0.3085, 0.5631, 0.2524]], "relaxed_in": "r²SCAN+rVV10", "before_relaxation": {"source": "a guess, made by putting other elements into another crystal's structure, and relaxing or resizing it with learned potentials", "space_group": "P2_1/c", "cell": {"a": 7.765, "b": 9.017, "c": 13.581, "beta": 121.6}, "sites": [["Cs", "4e", 0.2017, 0.1172, 0.2512], ["Ga", "4e", 0.1056, 0.602, 0.0545], ["Br", "4e", 0.0892, 0.1867, 0.9501], ["Br", "4e", 0.3028, 0.694, 0.9791], ["Br", "4e", 0.3275, 0.5442, 0.2544]]}}, "values": {"formation_energy_eV_per_atom": -1.423, "energy_above_hull_meV_per_atom": 0, "cohesive_energy_eV_per_atom": 3.07, "band_gap_eV": 3.67, "gap_is_direct": false, "least_direct_gap_eV": 3.69, "density_g_per_cm3": 3.98, "volume_Å3_per_atom": 36.92, "magnetic_order": "none", "dimensions_of_bonding": 3, "is_polar": false, "nearest_neighbours_Å": {"Ga–Ga": 2.37, "Ga–Br": 2.38, "Cs–Br": 3.61}, "neighbours": {"Cs": "10 Br (9 at 3.61 to 3.97 and 1 at 4.48 Å) and 3 Ga (1 at 4.33, 1 at 4.35 and 1 at 4.48 Å) [1 more Br at 5.10 Å]", "Ga": "1 Ga at 2.37 Å and 3 Br (1 at 2.38, 1 at 2.39 and 1 at 2.40 Å) [GaBr₃, with angles of 106, 107 and 108°]", "Br1": "1 Ga at 2.40 Å and 3 Cs (1 at 3.61, 1 at 3.72 and 1 at 3.81 Å)", "Br2": "1 Ga at 2.38 Å and 3 Cs (1 at 3.67, 1 at 3.88 and 1 at 3.94 Å)", "Br3": "1 Ga at 2.39 Å and 4 Cs (3 at 3.68 to 3.97 and 1 at 4.48 Å)"}, "lowest_mixture_of_other_formulas": [{"formula": "CsGaBr4", "space_group": "P2_1/c", "share_of_atoms": 0.8, "formation_energy_eV_per_atom": -1.416, "structure_is_by_analogy": true}, {"formula": "CsBr", "space_group": "Pm-3m", "share_of_atoms": 0.133, "formation_energy_eV_per_atom": -2.06, "structure_is_from": "the Materials Project"}, {"formula": "Ga", "share_of_atoms": 0.067}], "energy_above_that_mixture_meV_per_atom": -15}, "notes_on_the_results": {"notes": ["DFT reaches this structure both by itself and after a learned potential has taken the relaxation's first steps. No distortion of lower symmetry was looked for, except any that an order of spins or orbitals brings, so the crystal may be unstable against one.", "Another structure of this formula, one built by analogy with a form of LiGaBr₃, in space group P2_1/m, lies 48 meV per atom above the crystal.", "No moments survive from a start with parallel spins.", "The band gap is indirect, from a point near k = (0.04, 0.44, −0.05) to the zone-boundary point k = (0, 0.5, 0.5). At their nearest, the two edges' k-points lie 0.27 Å⁻¹ apart. The least direct gap lies at a point near k = (0.01, 0.42, 0.22). Here k is in the reciprocal axes of the conventional cell."], "on_the_method": {"known_error": "On compounds with a large volume per atom in our tests, it missed measured formation enthalpies by 0.06 eV per atom and volumes by 1.7% on average. Its competing phases and elements may have used any of our builds. Put on one zero, their energies agreed within 0.13 meV per atom in nine of ten, but about one magnetic run in fifty ended in another state."}}, "run_times": {"relaxation_and_ground_state": ["The learned potential PET-MAD, first guess at the structure, which DFT may not use (20 atoms): 11 s on 4 vCPUs (AMD EPYC).", "r²SCAN+rVV10 single point, 2 runs (20 atoms, 12 k-points, spin-polarised): 5 to 15 s each on 16 vCPUs.", "r²SCAN+rVV10 relaxation, 4 runs (20 atoms): from 5 s (12 k-points, 2 steps) to 20 s (12 k-points, 7 steps) on 16 vCPUs, summing to 44 s.", "r²SCAN+rVV10 single point with band energies, 4 runs (20 atoms, 18 k-points): from 11 s (bands at 51 k-points) to 34 s (bands at 71 k-points) on 16 vCPUs, summing to 75 s.", "Together these used 38 vCPU-minutes."]}}